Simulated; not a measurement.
{"material": "Lu on CdS(10-10)", "family": "semiconductors under one contact", "design": {"semiconductor": "CdS", "face": "(10-10)", "contact": "Lu"}, "name": "Lu on CdS(10-10)", "semiconductor": "CdS", "semiconductor_face": "(10-10)", "contact": "Lu", "contact_structure": "hcp", "contact_space_group": "P6_3/mmc", "spin": "none, so any magnetic order is left out", "terminating_element": null, "segregated_element": null, "method": "Periodic cells of alternating semiconductor and contact, each with two interfaces and its own orientation of the contact, which takes the strain. The learned potential PET-MAD chose each cell's endings and arrangement. Our DFT code then relaxed all but the semiconductor's middle in r²SCAN (PAW, 480 eV). A barrier joins r²SCAN's Fermi level to the bulk's HSE06 band edges through the electrostatic potential in that middle, with spin–orbit coupling in the valence edge. It and the interface energy are means of the cell's two interfaces. The interface energy is against the bulk semiconductor and the strained contact, whose strain energy is the learned potential's, at the chemical potentials given, which are in the middle of any range that is left free, and against the pure element for any added atoms. That with no reservoir has each cell at the potentials that favour it least, of those that the two crystals allow. A relaxation has settled once its forces are under 0.12 eV/Å and the next step promises under 0.03 eV, or once they are under 0.35 eV/Å and two steps have gained under 0.03 eV.", "check_against_measurements": {"summary": "The calculated electron barriers were compared with 84 published values, for cleanly laid metals and a few silicides on 16 semiconductors, and their difference between two semiconductors under one contact was 0.42 eV off (root mean square), or 0.38 eV without two partly finished cases. Diamond, SiC, GaN and ZnO were then set aside, as their barriers had been 0.6 to 1.2 eV off in separate checks of changing the contact, and on the other eleven it was 0.30 eV off, against 0.58 eV for predicting none, with barriers that were 0.16 eV too low on average, and nearly 0.4 eV on ZnS, ZnTe and CdTe. The difference between two contacts on one III–V crystal was worse than predicting none, and so was that between two nitrides or other such compounds on Si or Ge. On Ge, counting a later comparison, six of the seven contacts that were calculated under 0.35 eV measure 0.49 to 0.60. The ordered alloys, InAs, GaSb, AlSb, AlP, BP, BAs, BeTe, CdSe, the polar faces of CdS, compound contacts on any of these but Si and Ge, hole barriers, interface energies and the effect of changing the face are unchecked.", "properties": {"electron barrier": {"bar": "missed, with an error in a change of 0.42 eV, against a bar of 0.40 and 1.50 for predicting no change, once two partly finished cases are counted", "least_change_taken_as_resolved": "0.45 eV"}}, "failed": {"a barrier's change between two contacts on one III–V crystal": "an error in a change of 0.22 eV, against a bar of 0.40 and 0.17 for predicting no change", "a barrier's change between two nitrides or other such compounds on Si or Ge": "an error in a change of 0.36 eV, against a bar of 0.40 and 0.26 for predicting no change"}}, "known_limit": "Where our DFT code holds a lanthanide's 4f shell in the core, it uses pslibrary's PAW files with an added f projector. That projector was set by agreement with VASP, so a repeat in VASP isn't wholly independent.", "notes": ["the 4f electrons of Lu are held in the core, as for a trivalent atom", "every interface is clean and at 0 K; the search lets the outer 3 to 4 Å of each crystal mix, which for a reactive metal can take up most or all of the contact, as that may be only 11 Å thick", "the search is short and can miss the lowest arrangement, and the barriers have no image lowering or band bending", "the k-mesh is shifted to leave out the zone's centre, so states at a band's very edge aren't sampled; a negative barrier means that the Fermi level lies in the band, and its size is rough", "VASP supplied the band edges' small steps from the k-mesh to the true extrema, and the spin–orbit shift"], "caution": "Some of these results are doubtful; see the notes after them.", "electron_barrier_eV": -0.15, "hole_barrier_eV": 2.31, "hse06_band_gap_eV": 2.16, "interface_energy_J_per_m2": -3.61, "interface_energy_with_no_reservoir_J_per_m2": -3.13, "values_are": "means over the cells", "cells_without_a_result": 0, "barrier_standard_error_eV": 0.13, "barrier_standard_error_is": "from the difference between a cell's two interfaces", "chemical_potentials_against_the_elements_eV": {"Cd": -0.81, "S": -0.81, "Lu": 0.0}, "cells": [{"contact_face": "(10-11)", "contact_strains_percent": [0.8, -4.6], "area_angstrom2": 84.8, "formula": "Cd42Lu49S48", "electron_barrier_eV": -0.13, "hole_barrier_eV": 2.3, "interface_energy_J_per_m2": -3.68, "rough_electron_barriers_at_the_semiconductors_upper_and_lower_faces_from_the_field_in_its_middle_eV": [0.2, -0.47], "k_mesh": [4, 4, 1], "largest_force_eV_per_angstrom": 0.06, "relaxation_settled": true, "thickest_mixed_layer_angstrom": 5.9, "contact_atoms": 49, "contact_atoms_over_3.6_angstrom_from_the_semiconductors": 15, "structure_from_the_learned_potential": {"lattice_angstrom": [[4.17, 6.778, 0.0], [-8.341, 6.778, 0.0], [-2.088, 1.001, 41.383]], "species": ["Lu", "Lu", "Lu", "Lu", "Lu", "Lu", "Lu", "Lu", "S", "S", "S", "Cd", "S", "S", "Lu", "Lu", "Lu", "Lu", "Lu", "Cd", "Cd", "Cd", "S", "Cd", "Cd", "Lu", "Lu", "Lu", "S", "Lu", "S", "Cd", "S", "Cd", "S", "S", "S", "Cd", "S", "Cd", "Cd", "Cd", "S", "Cd", "S", "Cd", "S", "Cd", "S", "Cd", "S", "Cd", "S", "Cd", "S", "Cd", "S", "Cd", "S", "Cd", "S", "Cd", "S", "Cd", "S", "Cd", "S", "Cd", "S", "Cd", "S", "Cd", "S", "Cd", "S", "Cd", "S", "Cd", "S", "Cd", "S", "Cd", "S", "Cd", "S", "Cd", "S", "Cd", "S", "Cd", "S", "S", "S", "Cd", "Cd", "Cd", "Lu", "S", "Cd", "Lu", "Cd", "S", "Lu", "S", "Lu", "Cd", "Lu", "Lu", "Lu", "S", "Lu", "S", "S", "S", "Lu", "S", "Lu", "Lu", "Lu", "Lu", "Lu", "Lu", "Lu", "Lu", "Lu", "Lu", "Lu", "Lu", "Lu", "Lu", "Lu", "Lu", "Lu", "Lu", "Lu", "Lu", "Lu", "Lu", "Lu"], "cartesian_positions_angstrom": [[0.421, 6.232, -18.44], [-0.516, 9.592, -18.306], [1.497, 2.66, -18.353], [-5.803, 6.159, -18.108], [-4.78, 12.102, -17.874], [-3.663, 8.639, -17.653], [-1.564, 1.827, -17.609], [-2.508, 5.375, -17.515], [-7.649, 7.457, -16.463], [-5.443, 10.243, -16.171], [1.764, 6.483, -16.103], [-2.326, 10.664, -16.039], [-4.164, 6.676, -15.916], [-2.945, 3.282, -15.968], [0.294, 4.347, -15.622], [-0.355, 7.929, -15.364], [-5.84, 8.251, -14.608], [-4.458, 12.464, -14.568], [-4.354, 4.552, -14.075], [-1.749, 1.922, -13.627], [-2.691, 8.912, -13.596], [-1.546, 5.806, -13.476], [-6.416, 6.196, -13.092], [0.595, 3.753, -12.709], [-4.892, 10.187, -12.322], [-0.103, 8.256, -11.718], [0.251, 0.875, -11.527], [-4.235, 6.886, -11.505], [-4.33, 4.107, -11.342], [-1.836, 4.01, -10.534], [-1.835, 6.75, -10.365], [-3.018, 10.428, -10.287], [2.109, 8.041, -10.265], [1.513, 3.58, -10.091], [-6.108, 7.63, -9.9], [-2.116, 10.872, -7.878], [-2.063, 4.118, -7.902], [2.107, 6.933, -7.871], [2.114, 4.37, -7.791], [-2.057, 6.683, -7.722], [-6.26, 6.593, -7.572], [-4.181, 3.378, -6.609], [0.006, 7.611, -6.641], [-4.181, 10.144, -6.59], [-4.132, 7.584, -6.624], [0.054, 3.435, -6.599], [0.011, 0.879, -6.61], [0.0, 6.781, -4.214], [0.0, 4.226, -4.214], [-4.17, 6.781, -4.214], [-4.17, 4.226, -4.214], [0.0, 0.003, -4.214], [-4.17, 11.004, -4.214], [-2.085, 3.392, -3.01], [2.085, 7.615, -3.01], [-2.085, 10.169, -3.01], [-2.085, 7.615, -3.01], [2.085, 3.392, -3.01], [-6.256, 7.615, -3.01], [2.085, 6.781, -0.602], [2.085, 4.226, -0.602], [-2.085, 6.781, -0.602], [-2.085, 4.226, -0.602], [-6.256, 6.781, -0.602], [-2.085, 11.004, -0.602], [0.0, 3.392, 0.602], [0.0, 0.837, 0.602], [-4.17, 3.392, 0.602], [0.0, 7.615, 0.602], [-4.17, 10.169, 0.602], [-4.17, 7.615, 0.602], [0.0, 0.003, 3.01], [-4.17, 11.004, 3.01], [0.0, 6.781, 3.01], [0.0, 4.226, 3.01], [-4.17, 6.781, 3.01], [-4.17, 4.226, 3.01], [2.085, 3.392, 4.214], [-6.256, 7.615, 4.214], [-2.085, 3.392, 4.214], [2.085, 7.615, 4.214], [-2.085, 10.169, 4.214], [-2.085, 7.615, 4.214], [-6.174, 6.638, 6.532], [-2.011, 10.918, 6.663], [2.045, 6.659, 6.552], [2.253, 4.15, 6.728], [-2.131, 6.832, 6.595], [-2.201, 4.278, 6.615], [-0.023, 3.501, 7.485], [0.008, 7.595, 7.704], [0.032, 0.893, 7.546], [-4.228, 7.552, 7.885], [-4.115, 3.433, 8.139], [-3.952, 10.246, 8.232], [-0.719, 7.036, 10.051], [0.088, 1.155, 10.036], [-0.98, 3.512, 10.148], [-1.808, 9.823, 10.35], [-4.383, 7.89, 10.422], [-2.964, 5.241, 10.577], [-6.437, 6.144, 10.803], [-4.348, 11.324, 11.277], [-6.322, 9.492, 11.3], [1.137, 9.224, 11.449], [1.784, 6.437, 11.484], [0.152, 4.167, 12.552], [-1.726, 7.093, 12.854], [-5.038, 4.909, 12.864], [-4.279, 7.584, 13.18], [-6.941, 7.529, 13.135], [-0.987, 1.989, 13.474], [-0.396, 9.214, 13.573], [-3.559, 11.718, 13.714], [2.566, 6.458, 14.582], [1.444, 4.211, 14.987], [-4.692, 9.632, 15.02], [-2.639, 3.414, 15.125], [-3.696, 6.52, 15.59], [-0.548, 5.742, 15.855], [-1.483, 9.073, 15.975], [0.321, 2.093, 16.016], [-6.829, 5.667, 16.099], [-5.367, 7.942, 18.016], [2.032, 4.539, 17.708], [1.065, 7.917, 17.746], [-4.312, 4.492, 18.034], [4.091, 6.946, 18.612], [-1.19, 3.676, 18.439], [-2.174, 7.014, 18.56], [-3.277, 10.348, 18.491], [1.22, 2.469, 20.586], [0.218, 5.824, 20.444], [-0.828, 9.252, 20.544], [-6.046, 5.873, 20.664], [2.248, 8.312, 20.89], [-2.954, 4.91, 21.115], [-4.03, 8.364, 21.072], [-5.036, 11.696, 21.043]]}, "structure_relaxed_in_r2scan": {"lattice_angstrom": [[4.17, 6.778, 0.0], [-8.341, 6.778, 0.0], [-2.263, 0.979, 41.553]], "species": ["Lu", "Lu", "Lu", "Lu", "Lu", "Lu", "Lu", "Lu", "S", "S", "S", "Cd", "S", "S", "Lu", "Lu", "Lu", "Lu", "Lu", "Cd", "Cd", "Cd", "S", "Cd", "Cd", "Lu", "Lu", "Lu", "S", "Lu", "S", "Cd", "S", "Cd", "S", "S", "S", "Cd", "S", "Cd", "Cd", "Cd", "S", "Cd", "S", "Cd", "S", "Cd", "S", "Cd", "S", "Cd", "S", "Cd", "S", "Cd", "S", "Cd", "S", "Cd", "S", "Cd", "S", "Cd", "S", "Cd", "S", "Cd", "S", "Cd", "S", "Cd", "S", "Cd", "S", "Cd", "S", "Cd", "S", "Cd", "S", "Cd", "S", "Cd", "S", "Cd", "S", "Cd", "S", "Cd", "S", "S", "S", "Cd", "Cd", "Cd", "Lu", "S", "Cd", "Lu", "Cd", "S", "Lu", "S", "Lu", "Cd", "Lu", "Lu", "Lu", "S", "Lu", "S", "S", "S", "Lu", "S", "Lu", "Lu", "Lu", "Lu", "Lu", "Lu", "Lu", "Lu", "Lu", "Lu", "Lu", "Lu", "Lu", "Lu", "Lu", "Lu", "Lu", "Lu", "Lu", "Lu", "Lu", "Lu", "Lu"], "cartesian_positions_angstrom": [[0.383, 6.228, -18.411], [-0.536, 9.578, -18.266], [1.509, 2.642, -18.357], [-5.839, 6.126, -18.073], [-4.798, 12.096, -17.945], [-3.648, 8.597, -17.75], [-1.59, 1.81, -17.654], [-2.51, 5.348, -17.468], [-7.677, 7.602, -16.422], [-5.383, 10.259, -16.23], [1.775, 6.432, -16.107], [-2.369, 10.609, -16.0], [-4.176, 6.696, -15.927], [-2.9, 3.237, -15.939], [0.28, 4.26, -15.628], [-0.304, 7.885, -15.309], [-5.772, 8.324, -14.638], [-4.404, 12.584, -14.607], [-4.358, 4.576, -14.086], [-1.785, 1.964, -13.543], [-2.638, 8.99, -13.513], [-1.55, 5.737, -13.506], [-6.328, 6.294, -13.112], [0.568, 3.743, -12.731], [-4.874, 10.387, -12.423], [-0.144, 8.228, -11.736], [0.256, 0.82, -11.541], [-4.234, 6.878, -11.512], [-4.384, 4.103, -11.309], [-1.882, 4.018, -10.563], [-1.853, 6.74, -10.319], [-3.024, 10.518, -10.352], [2.107, 8.045, -10.266], [1.579, 3.541, -10.155], [-6.09, 7.612, -9.894], [-2.126, 10.873, -7.871], [-2.078, 4.129, -7.902], [2.086, 6.925, -7.902], [2.09, 4.358, -7.806], [-2.079, 6.693, -7.717], [-6.282, 6.59, -7.582], [-4.193, 3.384, -6.626], [-0.002, 7.613, -6.628], [-4.202, 10.161, -6.612], [-4.159, 7.594, -6.607], [0.038, 3.433, -6.619], [-0.015, 0.876, -6.604], [0.0, 6.781, -4.214], [0.0, 4.226, -4.214], [-4.17, 6.781, -4.214], [-4.17, 4.226, -4.214], [0.0, 0.003, -4.214], [-4.17, 11.004, -4.214], [-2.085, 3.392, -3.01], [2.085, 7.615, -3.01], [-2.085, 10.169, -3.01], [-2.085, 7.615, -3.01], [2.085, 3.392, -3.01], [-6.256, 7.615, -3.01], [2.085, 6.781, -0.602], [2.085, 4.226, -0.602], [-2.085, 6.781, -0.602], [-2.085, 4.226, -0.602], [-6.256, 6.781, -0.602], [-2.085, 11.004, -0.602], [0.0, 3.392, 0.602], [0.0, 0.837, 0.602], [-4.17, 3.392, 0.602], [0.0, 7.615, 0.602], [-4.17, 10.169, 0.602], [-4.17, 7.615, 0.602], [0.0, 0.003, 3.01], [-4.17, 11.004, 3.01], [0.0, 6.781, 3.01], [0.0, 4.226, 3.01], [-4.17, 6.781, 3.01], [-4.17, 4.226, 3.01], [2.085, 3.392, 4.214], [-6.256, 7.615, 4.214], [-2.085, 3.392, 4.214], [2.085, 7.615, 4.214], [-2.085, 10.169, 4.214], [-2.085, 7.615, 4.214], [-6.184, 6.636, 6.551], [-2.049, 10.92, 6.641], [2.062, 6.667, 6.572], [2.236, 4.162, 6.693], [-2.157, 6.805, 6.595], [-2.235, 4.253, 6.608], [-0.036, 3.53, 7.473], [-0.009, 7.602, 7.607], [0.034, 0.938, 7.547], [-4.231, 7.59, 7.85], [-4.18, 3.454, 8.193], [-3.968, 10.329, 8.296], [-0.582, 7.102, 10.013], [0.112, 1.149, 10.044], [-0.887, 3.568, 10.174], [-1.793, 9.748, 10.435], [-4.38, 7.857, 10.385], [-2.954, 5.246, 10.4], [-6.435, 6.138, 10.856], [-4.337, 11.256, 11.344], [-6.276, 9.423, 11.282], [1.274, 9.259, 11.522], [1.858, 6.432, 11.421], [0.324, 4.132, 12.612], [-1.668, 7.048, 12.783], [-4.954, 4.898, 12.83], [-4.202, 7.611, 13.122], [-6.849, 7.492, 13.167], [-0.9, 1.998, 13.524], [-0.323, 9.167, 13.539], [-3.454, 11.638, 13.718], [2.698, 6.422, 14.624], [1.48, 4.256, 15.068], [-4.681, 9.672, 15.115], [-2.591, 3.338, 15.205], [-3.648, 6.555, 15.534], [-0.506, 5.822, 15.821], [-1.429, 9.139, 15.932], [0.419, 2.076, 16.007], [-6.738, 5.698, 16.056], [-5.408, 7.914, 18.082], [1.936, 4.525, 17.809], [0.942, 7.914, 17.905], [-4.349, 4.532, 18.102], [4.058, 6.959, 18.594], [-1.249, 3.672, 18.443], [-2.215, 7.031, 18.552], [-3.298, 10.354, 18.473], [1.111, 2.433, 20.742], [0.084, 5.812, 20.593], [-0.916, 9.233, 20.7], [-6.122, 5.856, 20.869], [2.174, 8.278, 20.986], [-3.017, 4.9, 21.218], [-4.117, 8.364, 21.131], [-5.135, 11.71, 21.126]]}}, {"contact_face": "(0001)", "contact_strains_percent": [2.7, -3.7], "area_angstrom2": 84.8, "formula": "Cd46Lu47S51", "electron_barrier_eV": -0.2, "hole_barrier_eV": 2.37, "interface_energy_J_per_m2": -3.69, "rough_electron_barriers_at_the_semiconductors_upper_and_lower_faces_from_the_field_in_its_middle_eV": [-0.41, 0.01], "depth_of_the_deepest_atom_whose_bonding_differs_from_the_bulks_angstrom": 3.8, "k_mesh": [4, 2, 1], "largest_force_eV_per_angstrom": 0.049, "relaxation_settled": true, "thickest_mixed_layer_angstrom": 8.4, "contact_atoms": 47, "contact_atoms_over_3.6_angstrom_from_the_semiconductors": 14, "structure_from_the_learned_potential": {"lattice_angstrom": [[0.0, 6.778, 0.0], [-12.511, 0.0, 0.0], [2.918, -0.301, 42.702]], "species": ["S", "Lu", "Lu", "Lu", "Lu", "Lu", "Lu", "Lu", "Lu", "S", "S", "S", "S", "S", "Cd", "S", "Lu", "Lu", "Lu", "Lu", "Cd", "Lu", "Cd", "S", "Lu", "S", "Cd", "Cd", "Cd", "S", "Cd", "Cd", "Lu", "Cd", "Cd", "S", "S", "S", "Cd", "Cd", "S", "Cd", "S", "Cd", "S", "Cd", "S", "Cd", "S", "Cd", "S", "Cd", "S", "Cd", "S", "Cd", "S", "Cd", "S", "Cd", "S", "Cd", "S", "Cd", "S", "Cd", "S", "Cd", "S", "Cd", "S", "Cd", "S", "Cd", "S", "Cd", "S", "Cd", "S", "Cd", "S", "Cd", "S", "Cd", "S", "Cd", "S", "Cd", "S", "Cd", "Cd", "S", "S", "S", "S", "Cd", "S", "Cd", "Lu", "Lu", "S", "Cd", "Cd", "Cd", "Cd", "Cd", "Cd", "S", "S", "Lu", "Lu", "Lu", "Lu", "Lu", "Lu", "S", "S", "S", "S", "S", "Lu", "Lu", "Lu", "Lu", "Lu", "Lu", "Lu", "Lu", "Lu", "Lu", "Lu", "Lu", "Lu", "Lu", "Lu", "Lu", "Lu", "Lu", "Lu", "Lu", "Lu", "Lu", "Lu", "Lu"], "cartesian_positions_angstrom": [[-4.138, 0.561, -17.84], [-12.191, 0.54, -16.904], [-9.253, 2.235, -16.872], [-6.079, 3.958, -16.791], [-9.196, 5.603, -16.633], [-12.132, 3.927, -16.583], [-2.862, 2.352, -16.512], [-2.693, 5.664, -16.514], [-6.245, 0.587, -16.047], [-4.818, 5.491, -15.049], [-7.947, 3.584, -15.042], [-1.53, 0.688, -14.944], [-1.651, 3.964, -14.802], [-4.858, 2.165, -14.444], [-10.495, 0.649, -14.382], [-7.731, 6.518, -13.4], [-0.493, 5.719, -13.289], [-9.583, 4.396, -13.196], [-5.874, 4.284, -13.055], [-2.56, 2.294, -12.968], [-11.908, 2.486, -12.59], [-5.803, 0.892, -11.972], [-3.11, 6.147, -11.806], [-7.802, 3.127, -11.625], [-9.31, 0.902, -11.445], [-4.382, 2.877, -11.207], [-11.206, 5.52, -10.836], [-0.887, 0.84, -10.666], [-1.282, 4.115, -10.57], [-7.31, 0.205, -9.925], [-4.849, 5.226, -9.905], [-11.14, 2.689, -9.794], [-8.434, 4.657, -9.526], [-10.645, 0.217, -8.29], [-2.084, 0.091, -8.244], [-6.346, 4.185, -7.891], [-2.092, 4.231, -7.973], [-10.315, 4.244, -7.729], [-6.345, 0.029, -7.407], [-8.366, 3.192, -6.43], [-8.576, 0.732, -6.606], [-4.073, 3.376, -6.624], [-4.136, 0.82, -6.678], [-12.68, 3.334, -6.575], [-12.574, 0.805, -6.661], [-4.17, 0.003, -4.214], [-4.17, 4.226, -4.214], [-12.511, 0.003, -4.214], [-12.511, 4.226, -4.214], [-8.341, 0.003, -4.214], [-8.341, 4.226, -4.214], [-6.256, 3.392, -3.01], [-6.256, 0.837, -3.01], [-2.085, 3.392, -3.01], [-2.085, 0.837, -3.01], [-10.426, 3.392, -3.01], [-10.426, 0.837, -3.01], [-2.085, 0.003, -0.602], [-2.085, 4.226, -0.602], [-10.426, 0.003, -0.602], [-10.426, 4.226, -0.602], [-6.256, 0.003, -0.602], [-6.256, 4.226, -0.602], [-4.17, 3.392, 0.602], [-4.17, 0.837, 0.602], [-12.511, 3.392, 0.602], [-12.511, 0.837, 0.602], [-8.341, 3.392, 0.602], [-8.341, 0.837, 0.602], [-12.511, 0.003, 3.01], [-12.511, 4.226, 3.01], [-8.341, 0.003, 3.01], [-8.341, 4.226, 3.01], [-4.17, 0.003, 3.01], [-4.17, 4.226, 3.01], [-2.085, 3.392, 4.214], [-2.085, 0.837, 4.214], [-10.426, 3.392, 4.214], [-10.426, 0.837, 4.214], [-6.256, 3.392, 4.214], [-6.256, 0.837, 4.214], [-10.422, 0.098, 6.681], [-10.571, 4.308, 6.57], [-6.336, 0.044, 6.588], [-6.351, 4.28, 6.575], [-1.873, -0.077, 6.573], [-2.114, 4.157, 6.666], [-8.479, 3.421, 7.576], [-4.08, 0.715, 7.507], [-4.266, 3.258, 7.622], [-12.54, 3.332, 7.852], [-8.302, 0.874, 8.006], [-12.482, 0.782, 8.148], [-5.391, 2.991, 9.941], [-8.856, 4.018, 10.074], [-4.274, 0.287, 9.949], [-0.121, 4.394, 10.146], [-6.665, 5.339, 10.289], [-7.674, 1.746, 10.496], [-0.01, 0.079, 10.747], [-10.079, 0.874, 11.536], [-10.813, 3.444, 11.996], [-1.189, 3.109, 12.137], [-4.258, 3.556, 12.198], [-2.93, 0.955, 12.239], [-5.284, 6.219, 12.56], [-8.778, 5.415, 12.626], [-6.943, 2.522, 13.066], [-0.923, 5.898, 13.175], [-9.063, 1.456, 14.068], [-11.411, 4.846, 14.594], [-3.01, 4.81, 14.616], [-0.922, 1.342, 14.637], [-5.039, 1.596, 14.776], [-6.788, 4.638, 14.78], [-11.079, 0.526, 15.421], [-9.297, 3.623, 15.818], [-7.248, 0.264, 15.867], [-0.894, 3.674, 15.975], [-2.984, 0.275, 15.998], [-8.081, 2.053, 17.683], [-5.132, 0.066, 17.748], [-5.106, 3.597, 17.73], [-8.346, 5.367, 17.784], [-2.134, 2.049, 17.818], [-11.363, 3.513, 17.823], [-1.88, 5.415, 17.871], [-11.42, 0.175, 17.994], [-0.109, 1.926, 20.528], [0.014, 5.24, 20.56], [-9.362, 0.308, 20.479], [-6.229, 1.873, 20.455], [-9.401, 3.649, 20.514], [-6.333, 5.284, 20.462], [-3.177, 0.267, 20.559], [-3.206, 3.705, 20.432], [-2.081, 2.029, 23.199], [-2.006, 5.264, 23.149], [-11.429, 0.274, 23.229], [-8.244, 1.955, 23.168], [-11.291, 3.644, 23.317], [-8.207, 5.321, 23.246], [-5.106, 0.19, 23.368], [-5.154, 3.634, 23.133]]}, "structure_relaxed_in_r2scan": {"lattice_angstrom": [[0.0, 6.778, 0.0], [-12.511, 0.0, 0.0], [2.921, -0.33, 42.775]], "species": ["S", "Lu", "Lu", "Lu", "Lu", "Lu", "Lu", "Lu", "Lu", "S", "S", "S", "S", "S", "Cd", "S", "Lu", "Lu", "Lu", "Lu", "Cd", "Lu", "Cd", "S", "Lu", "S", "Cd", "Cd", "Cd", "S", "Cd", "Cd", "Lu", "Cd", "Cd", "S", "S", "S", "Cd", "Cd", "S", "Cd", "S", "Cd", "S", "Cd", "S", "Cd", "S", "Cd", "S", "Cd", "S", "Cd", "S", "Cd", "S", "Cd", "S", "Cd", "S", "Cd", "S", "Cd", "S", "Cd", "S", "Cd", "S", "Cd", "S", "Cd", "S", "Cd", "S", "Cd", "S", "Cd", "S", "Cd", "S", "Cd", "S", "Cd", "S", "Cd", "S", "Cd", "S", "Cd", "Cd", "S", "S", "S", "S", "Cd", "S", "Cd", "Lu", "Lu", "S", "Cd", "Cd", "Cd", "Cd", "Cd", "Cd", "S", "S", "Lu", "Lu", "Lu", "Lu", "Lu", "Lu", "S", "S", "S", "S", "S", "Lu", "Lu", "Lu", "Lu", "Lu", "Lu", "Lu", "Lu", "Lu", "Lu", "Lu", "Lu", "Lu", "Lu", "Lu", "Lu", "Lu", "Lu", "Lu", "Lu", "Lu", "Lu", "Lu", "Lu"], "cartesian_positions_angstrom": [[-4.046, 0.544, -17.911], [-12.16, 0.564, -16.838], [-9.263, 2.294, -16.857], [-6.056, 4.053, -16.848], [-9.242, 5.656, -16.613], [-12.184, 3.935, -16.692], [-2.879, 2.337, -16.494], [-2.676, 5.655, -16.53], [-6.127, 0.669, -16.256], [-4.825, 5.539, -15.086], [-7.864, 3.59, -15.077], [-1.55, 0.682, -14.95], [-1.623, 3.954, -14.819], [-4.828, 2.152, -14.474], [-10.473, 0.744, -14.326], [-7.744, 6.453, -13.352], [-0.464, 5.737, -13.304], [-9.553, 4.378, -13.243], [-5.892, 4.255, -13.12], [-2.533, 2.309, -12.974], [-11.899, 2.558, -12.515], [-5.847, 0.911, -11.972], [-3.131, 6.155, -11.861], [-7.79, 3.049, -11.684], [-9.34, 0.875, -11.385], [-4.391, 2.904, -11.261], [-11.175, 5.417, -10.906], [-0.764, 0.749, -10.648], [-1.287, 4.14, -10.599], [-7.315, 0.1, -9.935], [-4.705, 5.251, -9.824], [-11.198, 2.735, -9.702], [-8.471, 4.541, -9.538], [-10.733, 0.198, -8.369], [-2.173, 0.109, -8.277], [-6.36, 4.161, -7.893], [-2.095, 4.234, -7.959], [-10.297, 4.291, -7.675], [-6.386, 0.013, -7.442], [-8.35, 3.175, -6.443], [-8.607, 0.721, -6.588], [-4.083, 3.377, -6.653], [-4.186, 0.824, -6.642], [-12.667, 3.328, -6.602], [-12.619, 0.795, -6.644], [-4.17, 0.003, -4.214], [-4.17, 4.226, -4.214], [-12.511, 0.003, -4.214], [-12.511, 4.226, -4.214], [-8.341, 0.003, -4.214], [-8.341, 4.226, -4.214], [-6.256, 3.392, -3.01], [-6.256, 0.837, -3.01], [-2.085, 3.392, -3.01], [-2.085, 0.837, -3.01], [-10.426, 3.392, -3.01], [-10.426, 0.837, -3.01], [-2.085, 0.003, -0.602], [-2.085, 4.226, -0.602], [-10.426, 0.003, -0.602], [-10.426, 4.226, -0.602], [-6.256, 0.003, -0.602], [-6.256, 4.226, -0.602], [-4.17, 3.392, 0.602], [-4.17, 0.837, 0.602], [-12.511, 3.392, 0.602], [-12.511, 0.837, 0.602], [-8.341, 3.392, 0.602], [-8.341, 0.837, 0.602], [-12.511, 0.003, 3.01], [-12.511, 4.226, 3.01], [-8.341, 0.003, 3.01], [-8.341, 4.226, 3.01], [-4.17, 0.003, 3.01], [-4.17, 4.226, 3.01], [-2.085, 3.392, 4.214], [-2.085, 0.837, 4.214], [-10.426, 3.392, 4.214], [-10.426, 0.837, 4.214], [-6.256, 3.392, 4.214], [-6.256, 0.837, 4.214], [-10.415, 0.112, 6.719], [-10.573, 4.323, 6.551], [-6.335, 0.048, 6.607], [-6.337, 4.283, 6.567], [-1.871, -0.07, 6.598], [-2.12, 4.168, 6.654], [-8.475, 3.446, 7.594], [-4.078, 0.749, 7.46], [-4.265, 3.28, 7.677], [-12.539, 3.348, 7.851], [-8.297, 0.908, 7.991], [-12.482, 0.805, 8.139], [-5.327, 2.94, 10.001], [-8.808, 4.059, 10.07], [-4.27, 0.248, 9.922], [-0.082, 4.419, 10.121], [-6.598, 5.376, 10.246], [-7.667, 1.786, 10.514], [0.002, 0.089, 10.761], [-10.058, 0.877, 11.518], [-10.85, 3.405, 12.065], [-1.189, 3.097, 12.066], [-4.24, 3.575, 12.277], [-2.918, 0.904, 12.171], [-5.328, 6.211, 12.682], [-8.769, 5.378, 12.609], [-7.004, 2.516, 13.059], [-0.95, 5.913, 13.139], [-9.082, 1.415, 14.07], [-11.406, 4.888, 14.598], [-3.083, 4.847, 14.684], [-0.97, 1.363, 14.57], [-5.062, 1.613, 14.83], [-6.821, 4.605, 14.811], [-11.158, 0.583, 15.42], [-9.324, 3.579, 15.812], [-7.352, 0.26, 15.847], [-0.885, 3.696, 15.926], [-2.909, 0.32, 16.006], [-8.04, 2.056, 17.664], [-5.094, 0.099, 17.742], [-5.116, 3.643, 17.747], [-8.317, 5.341, 17.788], [-2.177, 2.128, 17.757], [-11.361, 3.525, 17.789], [-1.831, 5.463, 17.889], [-11.34, 0.164, 17.946], [-0.074, 1.884, 20.51], [0.086, 5.239, 20.583], [-9.313, 0.268, 20.509], [-6.155, 1.873, 20.518], [-9.334, 3.615, 20.573], [-6.266, 5.306, 20.525], [-3.123, 0.273, 20.581], [-3.11, 3.692, 20.474], [-2.081, 2.009, 23.265], [-2.027, 5.282, 23.145], [-11.387, 0.251, 23.3], [-8.264, 1.919, 23.223], [-11.382, 3.608, 23.35], [-8.269, 5.3, 23.304], [-5.087, 0.172, 23.484], [-5.172, 3.609, 23.161]]}}, {"contact_face": "(10-11)", "contact_strains_percent": [-0.1, -3.7], "area_angstrom2": 84.8, "formula": "Cd38Lu48S46", "electron_barrier_eV": -0.11, "hole_barrier_eV": 2.27, "interface_energy_J_per_m2": -3.47, "depth_of_the_deepest_atom_whose_bonding_differs_from_the_bulks_angstrom": 5.0, "k_mesh": [4, 2, 1], "largest_force_eV_per_angstrom": 0.092, "relaxation_settled": true, "thickest_mixed_layer_angstrom": 6.1, "contact_atoms": 48, "contact_atoms_over_3.6_angstrom_from_the_semiconductors": 16, "structure_from_the_learned_potential": {"lattice_angstrom": [[0.0, 6.778, 0.0], [-12.511, 0.0, 0.0], [-2.688, 0.415, 39.203]], "species": ["Lu", "Lu", "Lu", "Lu", "Lu", "Lu", "Lu", "Lu", "S", "Cd", "S", "S", "S", "Lu", "Lu", "Lu", "Lu", "Lu", "Lu", "S", "S", "Cd", "S", "Cd", "S", "Lu", "Cd", "Lu", "Cd", "S", "S", "S", "Cd", "Cd", "Cd", "S", "Cd", "S", "Cd", "S", "Cd", "S", "Cd", "S", "Cd", "S", "Cd", "S", "Cd", "S", "Cd", "S", "Cd", "S", "Cd", "S", "Cd", "S", "Cd", "S", "Cd", "S", "Cd", "S", "Cd", "S", "Cd", "S", "Cd", "S", "Cd", "S", "Cd", "S", "Cd", "S", "Cd", "S", "Cd", "S", "Cd", "S", "Cd", "S", "S", "S", "Cd", "Cd", "Lu", "Cd", "Cd", "Cd", "Cd", "S", "S", "S", "Lu", "Lu", "Lu", "Lu", "Lu", "Lu", "Lu", "S", "S", "S", "S", "S", "Lu", "Lu", "Lu", "Lu", "Lu", "Lu", "Lu", "Lu", "Lu", "Lu", "Lu", "Lu", "Lu", "Lu", "Lu", "Lu", "Lu", "Lu", "Lu", "Lu", "Lu", "Lu", "Lu", "Lu"], "cartesian_positions_angstrom": [[-1.348, 2.81, -16.058], [-1.179, 6.105, -16.057], [-7.267, 0.955, -15.927], [-7.628, 4.303, -15.594], [-10.952, 1.246, -15.797], [-11.043, 4.391, -16.004], [-4.432, 6.024, -15.575], [-4.456, 2.705, -15.602], [-9.32, 6.251, -15.022], [-2.374, 0.916, -13.846], [-6.626, 2.64, -13.818], [-6.434, 6.101, -13.666], [-9.989, 3.131, -13.868], [-12.3, 2.194, -13.035], [-11.387, 5.648, -13.122], [-2.444, 4.448, -12.988], [-8.714, 1.057, -12.746], [-4.932, 1.157, -12.498], [-6.835, 4.373, -11.668], [-4.299, 3.52, -11.294], [-12.73, 4.193, -11.36], [-1.731, 7.222, -11.082], [-9.21, 5.581, -11.383], [-11.315, 0.681, -10.572], [-7.972, 2.302, -10.593], [-10.274, 3.504, -10.188], [-4.299, 6.154, -10.211], [-4.081, 2.221, -9.024], [-1.952, -0.214, -8.237], [-2.2, 3.846, -8.034], [-6.063, 3.791, -7.974], [-10.406, 4.199, -7.751], [-10.461, 0.308, -8.014], [-6.31, 6.477, -8.156], [-8.252, 3.22, -6.62], [-8.244, 0.634, -6.734], [-4.083, 3.397, -6.39], [-4.146, 0.756, -6.757], [-12.57, 3.246, -6.617], [-12.638, 0.685, -6.631], [-4.17, 0.003, -4.214], [-4.17, 4.226, -4.214], [-12.511, 0.003, -4.214], [-12.511, 4.226, -4.214], [-8.341, 0.003, -4.214], [-8.341, 4.226, -4.214], [-6.256, 3.392, -3.01], [-6.256, 0.837, -3.01], [-2.085, 3.392, -3.01], [-2.085, 0.837, -3.01], [-10.426, 3.392, -3.01], [-10.426, 0.837, -3.01], [-2.085, 0.003, -0.602], [-2.085, 4.226, -0.602], [-10.426, 0.003, -0.602], [-10.426, 4.226, -0.602], [-6.256, 0.003, -0.602], [-6.256, 4.226, -0.602], [-4.17, 3.392, 0.602], [-4.17, 0.837, 0.602], [-12.511, 3.392, 0.602], [-12.511, 0.837, 0.602], [-8.341, 3.392, 0.602], [-8.341, 0.837, 0.602], [-12.511, 0.003, 3.01], [-12.511, 4.226, 3.01], [-8.341, 0.003, 3.01], [-8.341, 4.226, 3.01], [-4.17, 0.003, 3.01], [-4.17, 4.226, 3.01], [-2.085, 3.392, 4.214], [-2.085, 0.837, 4.214], [-10.426, 3.392, 4.214], [-10.426, 0.837, 4.214], [-6.256, 3.392, 4.214], [-6.256, 0.837, 4.214], [-10.4, -0.031, 6.607], [-10.336, 4.174, 6.727], [-6.423, -0.104, 6.533], [-6.308, 4.171, 6.574], [-1.94, -0.092, 6.494], [-2.118, 4.147, 6.723], [-12.455, 3.165, 7.522], [-4.169, 0.843, 7.556], [-8.366, 0.841, 7.909], [-0.002, 0.69, 7.957], [-4.273, 3.428, 8.075], [-8.265, 3.498, 8.246], [-3.51, 6.183, 9.562], [-6.09, 1.332, 9.815], [-6.129, 4.595, 9.897], [-8.702, 6.238, 10.219], [-11.731, 6.458, 10.296], [-1.854, 4.471, 10.584], [-10.471, 2.865, 10.804], [-2.458, 1.086, 11.147], [-7.903, 2.969, 11.589], [-4.056, 3.194, 11.662], [-0.478, 2.617, 11.793], [-6.362, 6.423, 12.286], [-10.45, 4.742, 12.646], [-10.312, 1.025, 12.69], [-1.455, 5.981, 12.765], [-4.401, 5.127, 13.527], [-4.729, 1.562, 13.585], [-7.972, 4.679, 13.626], [-7.896, 1.337, 13.778], [-1.583, 3.386, 14.044], [-5.995, 3.413, 14.941], [-12.23, 1.38, 15.136], [-12.137, 4.811, 15.346], [-5.828, 6.779, 15.486], [-9.304, 3.008, 15.496], [-9.191, 6.382, 15.566], [-2.922, 1.521, 15.593], [-2.956, 4.912, 15.829], [-7.325, 4.841, 17.943], [-7.392, 1.464, 18.01], [-0.998, 6.555, 17.899], [-1.017, 3.107, 17.949], [-10.593, 4.778, 18.264], [-10.633, 1.378, 18.218], [-4.394, 6.562, 18.322], [-4.463, 3.097, 18.12], [-8.753, 6.454, 20.67], [-8.761, 3.145, 20.676], [-2.502, 1.456, 20.507], [-2.522, 4.811, 20.352], [-12.029, 6.533, 20.973], [-12.01, 3.139, 20.874], [-5.856, 1.433, 20.937], [-5.809, 4.808, 20.878]]}, "structure_relaxed_in_r2scan": {"lattice_angstrom": [[0.0, 6.778, 0.0], [-12.511, 0.0, 0.0], [-2.954, 0.124, 39.515]], "species": ["Lu", "Lu", "Lu", "Lu", "Lu", "Lu", "Lu", "Lu", "S", "Cd", "S", "S", "S", "Lu", "Lu", "Lu", "Lu", "Lu", "Lu", "S", "S", "Cd", "S", "Cd", "S", "Lu", "Cd", "Lu", "Cd", "S", "S", "S", "Cd", "Cd", "Cd", "S", "Cd", "S", "Cd", "S", "Cd", "S", "Cd", "S", "Cd", "S", "Cd", "S", "Cd", "S", "Cd", "S", "Cd", "S", "Cd", "S", "Cd", "S", "Cd", "S", "Cd", "S", "Cd", "S", "Cd", "S", "Cd", "S", "Cd", "S", "Cd", "S", "Cd", "S", "Cd", "S", "Cd", "S", "Cd", "S", "Cd", "S", "Cd", "S", "S", "S", "Cd", "Cd", "Lu", "Cd", "Cd", "Cd", "Cd", "S", "S", "S", "Lu", "Lu", "Lu", "Lu", "Lu", "Lu", "Lu", "S", "S", "S", "S", "S", "Lu", "Lu", "Lu", "Lu", "Lu", "Lu", "Lu", "Lu", "Lu", "Lu", "Lu", "Lu", "Lu", "Lu", "Lu", "Lu", "Lu", "Lu", "Lu", "Lu", "Lu", "Lu", "Lu", "Lu"], "cartesian_positions_angstrom": [[-1.335, 2.842, -16.169], [-1.181, 6.113, -16.179], [-7.15, 1.032, -15.931], [-7.554, 4.396, -15.722], [-11.037, 1.266, -15.714], [-10.984, 4.462, -16.099], [-4.389, 6.124, -15.755], [-4.424, 2.763, -15.774], [-9.223, 6.364, -15.12], [-2.198, 0.911, -13.926], [-6.796, 2.655, -13.836], [-6.248, 6.008, -13.804], [-10.151, 3.306, -13.878], [-12.342, 2.334, -12.939], [-11.508, 5.789, -13.147], [-2.55, 4.529, -13.015], [-8.915, 1.267, -12.767], [-4.831, 1.232, -12.806], [-6.937, 4.386, -11.819], [-4.43, 3.532, -11.315], [-12.845, 4.353, -11.36], [-1.764, 7.254, -11.102], [-9.26, 5.724, -11.533], [-11.362, 0.822, -10.463], [-8.161, 2.477, -10.601], [-10.375, 3.748, -10.197], [-4.393, 6.214, -10.404], [-4.122, 2.22, -9.036], [-2.011, -0.183, -8.263], [-2.202, 3.825, -8.091], [-6.062, 3.766, -7.969], [-10.409, 4.149, -7.68], [-10.458, 0.145, -7.98], [-6.237, 6.494, -8.22], [-8.225, 3.161, -6.631], [-8.216, 0.598, -6.717], [-4.064, 3.424, -6.412], [-4.125, 0.778, -6.726], [-12.6, 3.206, -6.627], [-12.658, 0.666, -6.611], [-4.17, 0.003, -4.214], [-4.17, 4.226, -4.214], [-12.511, 0.003, -4.214], [-12.511, 4.226, -4.214], [-8.341, 0.003, -4.214], [-8.341, 4.226, -4.214], [-6.256, 3.392, -3.01], [-6.256, 0.837, -3.01], [-2.085, 3.392, -3.01], [-2.085, 0.837, -3.01], [-10.426, 3.392, -3.01], [-10.426, 0.837, -3.01], [-2.085, 0.003, -0.602], [-2.085, 4.226, -0.602], [-10.426, 0.003, -0.602], [-10.426, 4.226, -0.602], [-6.256, 0.003, -0.602], [-6.256, 4.226, -0.602], [-4.17, 3.392, 0.602], [-4.17, 0.837, 0.602], [-12.511, 3.392, 0.602], [-12.511, 0.837, 0.602], [-8.341, 3.392, 0.602], [-8.341, 0.837, 0.602], [-12.511, 0.003, 3.01], [-12.511, 4.226, 3.01], [-8.341, 0.003, 3.01], [-8.341, 4.226, 3.01], [-4.17, 0.003, 3.01], [-4.17, 4.226, 3.01], [-2.085, 3.392, 4.214], [-2.085, 0.837, 4.214], [-10.426, 3.392, 4.214], [-10.426, 0.837, 4.214], [-6.256, 3.392, 4.214], [-6.256, 0.837, 4.214], [-10.393, -0.033, 6.612], [-10.247, 4.192, 6.705], [-6.342, -0.082, 6.568], [-6.273, 4.202, 6.546], [-1.975, -0.033, 6.569], [-2.093, 4.204, 6.655], [-12.419, 3.239, 7.337], [-4.132, 0.97, 7.628], [-8.344, 0.847, 7.842], [0.038, 0.807, 7.958], [-4.253, 3.646, 8.137], [-8.13, 3.492, 8.364], [-3.597, 6.57, 9.798], [-6.277, 1.386, 9.858], [-6.052, 4.613, 10.06], [-8.628, 6.241, 10.129], [-11.526, 6.848, 10.335], [-1.782, 4.837, 10.438], [-10.235, 2.871, 10.895], [-2.584, 1.395, 11.601], [-7.531, 2.915, 12.026], [-3.879, 3.781, 11.884], [-0.393, 2.912, 11.642], [-6.577, 6.384, 12.408], [-10.277, 4.876, 12.5], [-10.516, 1.273, 12.955], [-1.036, 6.227, 12.662], [-4.429, 5.956, 13.82], [-5.252, 2.356, 13.52], [-8.068, 4.606, 13.856], [-8.131, 1.127, 13.942], [-1.906, 3.903, 13.615], [-5.922, 4.25, 15.287], [-12.265, 0.638, 15.662], [-12.198, 3.988, 15.026], [-5.98, 7.646, 15.603], [-9.15, 2.807, 15.777], [-9.133, 6.19, 15.785], [-2.827, 1.672, 14.601], [-2.747, 5.192, 15.799], [-7.462, 4.577, 18.175], [-7.546, 1.202, 18.306], [-1.019, 6.239, 18.423], [-1.21, 2.787, 17.874], [-10.751, 4.56, 18.306], [-10.731, 1.214, 18.529], [-4.575, 6.276, 18.376], [-4.567, 2.832, 18.12], [-8.947, 6.22, 20.826], [-8.914, 2.892, 20.88], [-2.653, 1.201, 20.752], [-2.778, 4.533, 20.505], [-12.128, 6.374, 21.425], [-12.213, 3.007, 21.035], [-5.959, 1.189, 21.08], [-5.992, 4.562, 21.023]]}}], "notes_on_the_results": {"notes": ["in cells 1, 2 and 3 the two interfaces together are rich in the semiconductor's anions, as the search could choose among a face's endings and add atoms; a real contact with fewer to draw on could have another barrier", "at electron barriers under 0.18 eV the Fermi level is inside r²SCAN's own conduction band, whose electrons may hold the barrier up", "in all of its cells the two crystals have mixed, so the interface isn't abrupt: the barrier there is that of the mixed layer found, and not of the contact's own crystal and face, and the interface energy includes the heat of that reaction, as far as this thin cell and short search let it go", "the search could add or remove atoms at the chemical potentials given, as if from a reservoir, and the interface energy includes what that gained; had the two crystals been their only source, with pure elements left over, the same cells would give −3.13 J/m², or less if those elements reacted in turn", "the calculated gap is 0.2 to 0.4 eV narrower than the measured one"]}, "run_times": ["structure search with the learned potential PET-MAD, 3 runs (132 to 144 atoms): 538 to 650 s each on 16 vCPUs (AMD EPYC).", "r²SCAN relaxation in our DFT code, 3 runs (132 to 144 atoms): 1,514 to 4,580 s each on 16 vCPUs (AMD EPYC).", "r²SCAN single point in our DFT code (139 atoms): 1,083 s on 60 vCPUs (AMD EPYC).", "r²SCAN single point in our DFT code, 2 runs (132 to 144 atoms): 614 to 1,199 s each on 16 vCPUs (AMD EPYC)."]}